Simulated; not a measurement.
{"formula": "Ca4BiPO", "space_group": "I4mm", "property": "large polarons", "method": {"name": "r²SCAN, by Fröhlich's model and Feynman's solution of it, from the band masses, the Born charges and the vibrations at Γ", "program": "dft", "known_error": "In our tests on six simple semiconductors and halides, the electrons' coupling lay within 20% of the value that follows from measurements in five (listed by Devreese, arXiv:cond-mat/0004497) and was half of it in CuCl (whose measured phonon we took from memory), and holes, edges of d or f bands and compounds of Pb, Bi or Po weren't tested."}, "notes": ["Spin–orbit coupling is left out. Where an edge is made of the levels of Bi, other than s levels, it can change that carrier's mass severalfold, and the other values change with the mass.", "Masses are in electron masses, at the polar phonons' energy from each band edge, and α is the Fröhlich coupling. The model leaves out short-range forces, which can trap a carrier whatever its α.", "Here k is in the reciprocal vectors of the cell that is given.", "The remaining notes are on the crystal's structure and ground state.", "Without spin–orbit coupling, the gap in r²SCAN of a compound of Pb, Bi or Po can be far wider than the real one, as it is in PbTe and Bi₂Te₃.", "With spin–orbit coupling a gap in r²SCAN is usually too narrow, so it needn't be nearer the real one than the gap without."], "caution": "Some of these results are doubtful; see the notes after them.", "structure": {"cell": {"a": 4.585, "c": 16.238}, "sites": [["Ca", "2a", 0, 0, 0], ["Ca", "2a", 0, 0, 0.3528], ["Ca", "4b", 0, 0.5, 0.1549], ["Bi", "2a", 0, 0, 0.8031], ["P", "2a", 0, 0, 0.5308], ["O", "2a", 0, 0, 0.1409]], "relaxed_in": "r²SCAN", "starting_structure": "a calculated one from the Open Quantum Materials Database"}, "values": {"electron_frohlich_coupling": 0.989, "electron_polaron_binding_meV": 33, "electron_polaron_mass_m_e": 0.35, "hole_frohlich_coupling": 1.26, "hole_polaron_binding_meV": 42, "hole_polaron_mass_m_e": 0.61, "mean_longitudinal_polar_phonon_meV": 32}, "ground_state": {"method": "r²SCAN", "program": "dft", "energy_above_hull_meV_per_atom": 7, "magnetic_order": "none"}, "notes_on_the_results": {"notes": ["ε∞ is 7.47 and ε₀ is 20.5, and 1/ε∞ − 1/ε₀, as a mean over directions, is 0.0840. The longitudinal polar modes that screen most lie between 15 and 52 meV. One mean stands for them only roughly.", "Electrons, at the zone-boundary point k = (0, 0, 1): the conductivity mass is 0.29, and α uses ⟨√m⟩² = 0.33. Summed over the polar modes, α is 0.99, and with a mean phonon of 33 meV the length √(ħ/2mω) is 18.9 Å. The polaron is bound by 32.8 meV, and its mass is 0.35. With the band's anisotropy, the coupling is taken to add to the polaron's mass as α = 1.17 would in a round band. By direction and band, the masses run from about 0.20 to 1.1 or more, so one mass stands for them only roughly.", "Holes, at Γ: the conductivity mass is 0.45, and α uses ⟨√m⟩² = 0.53, over 2 bands. Summed over the polar modes, α is 1.26, and with a mean phonon of 33 meV the length √(ħ/2mω) is 14.8 Å. The polaron is bound by 42.0 meV, and its mass is 0.61. With the band's anisotropy, the coupling is taken to add to the polaron's mass as α = 1.59 would in a round band. By direction and band, the masses run from about 0.13 to 2.3 or more, so one mass stands for them only roughly.", "With so narrow a calculated gap, ε∞ and a light band's mass can be far off, and the polarons' values with them."]}, "run_times": {"this_property": ["r²SCAN DFPT Γ-point phonons, permittivity and Born charges with their ground state (7 atoms, 100 k-points, 600-point k-mesh for the density and further k-points of its own for the field's response): 68 s on 16 vCPUs (Intel Xeon).", "r²SCAN single point with band energies, 2 runs (7 atoms, 75 k-points, bands at 49 k-points): 29 to 30 s each on 4 vCPUs (Intel Xeon).", "Together these used 22 vCPU-minutes."]}}